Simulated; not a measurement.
{"formula": "Nb2SeS3", "space_group": "R-3m", "property": "plasma frequency and Fermi velocity", "method": {"name": "r²SCAN+rVV10", "program": "The DFT code and BoltzTraP2 26.3.1", "known_error": "In our tests on 28 metals, its plasma frequencies missed the measured ones by 13% in the median and were mostly too high, most of all in the magnets Fe and FeSn, at 1.7 and 2.6 times the measured."}, "notes": ["BoltzTraP2 interpolated the bands from 1834 irreducible k-points. The sums over the Fermi surface are at 300 K, without spin–orbit coupling. The plasma frequency is Drude's, unscreened. All electrons are taken to have one mean free path λ, which isn't calculated. Correlations that make electrons heavier are left out."], "values": {"plasma_frequency_eV": 3.45, "rms_fermi_velocity_1e5_m_per_s": 4.06, "resistivity_times_mean_free_path_1e-16_ohm_m2": 18.0, "lowest_plasma_frequency_eV": 1.08, "highest_plasma_frequency_eV": 4.16, "resistivity_times_mean_free_path_along_best_axis_1e-16_ohm_m2": 12.5, "resistivity_times_mean_free_path_along_worst_axis_1e-16_ohm_m2": 150}, "structure": {"cell": {"a": 6.792, "c": 18.623}, "sites": [["Nb", "3a", 0, 0, 0], ["Nb", "9e", 0.5, 0, 0], ["Se", "6c", 0, 0, 0.2415], ["S", "18h", 0.1667, 0.8333, 0.0812]], "relaxed_in": "r²SCAN+rVV10", "starting_structure": "a calculated one from the Alexandria database"}, "ground_state": {"method": "r²SCAN+rVV10", "program": "dft", "energy_above_hull_meV_per_atom": 60, "magnetic_order": "none"}, "notes_on_the_results": {"notes": ["The plasma frequency is 4.16 eV in the ab plane and 1.08 along c, with a root mean square of 3.45. On their own k-mesh, these sums have 0.57 states per eV and atom at the Fermi level.", "The resistivity times λ is 12.5 × 10⁻¹⁶ Ω m² in the ab plane and 150 along c, with a harmonic mean of 18.0."]}, "run_times": {"this_property": ["r²SCAN+rVV10 single point with band energies, 10 runs (12 atoms, 6×6×6 k-mesh): from 7 s (bands at 44 k-points) to 66 s (bands at 917 k-points) on 16 vCPUs, summing to 3.2 min.", "BoltzTraP2, band interpolation and Boltzmann transport, 5 runs (12 atoms, 6 bands): from 3 s (111 irreducible k-points) to 19 s (1,834 irreducible k-points) on 4 vCPUs (AMD EPYC), summing to 34 s.", "Together these used 53 vCPU-minutes."]}}